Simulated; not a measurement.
{"formula": "ZnTiSb(PO4)3", "space_group": "R3c", "property": "refractive index and optical absorption", "method": {"name": "r²SCAN by independent particles, moved to HSE06's gap, without excitons, local fields, phonons or spin–orbit coupling", "program": "dft", "known_error": "In our tests on 54 crystals with direct gaps over 1.2 eV, it missed the refractive index measured below the gap by 3% on average, while Abbe numbers were about a quarter too high, and absorption near the edge was often only half the measured."}, "notes": ["If p, d or f levels of Sb form a band edge, spin–orbit coupling mixes them, which can brighten a weak or forbidden transition, though not one that parity forbids, and can shrink the spread between polarisations.", "The onsets share the error of HSE06's gap. In our tests on 25 oxides of early transition metals to which it gave 2 to 4 eV, HSE06 missed the measured gap, mostly an edge of absorption, by 0.4 eV on average, and was usually too wide.", "The remaining notes are on the crystal's structure and ground state.", "The gap in r²SCAN is typically 20 to 30% too narrow, by our tests."], "values": {"refractive_index_at_long_wavelengths": 1.94, "electronic_permittivity": 3.76, "refractive_index_at_589_nm": 2.07, "refractive_index_at_589_nm_by_polarisation": {"across c": 1.99, "along c": 2.21}, "birefringence_at_long_wavelengths": 0.06, "birefringence_at_589_nm": 0.226, "abbe_number": null, "onset_of_direct_absorption_at_1_per_μm_eV": 2.41, "onset_above_band_gap_eV": 0.04, "onset_of_direct_absorption_at_10_per_μm_eV": 2.48, "direct_absorption_at_589_nm_per_μm": 0, "efficiency_of_an_ideal_solar_cell_0.5_μm_thick_by_direct_absorption_percent": 11.7}, "structure": {"cell": {"a": 8.827, "c": 19.518}, "sites": [["Zn", "6a", 0, 0, -0.0005], ["Ti", "6a", 0, 0, 0.1549], ["Sb", "6a", 0, 0, 0.3403], ["P", "18b", 0.0027, 0.3198, 0.2557], ["O", "18b", -0.002, 0.1669, 0.9191], ["O", "18b", 0.0035, 0.2549, 0.3266], ["O", "18b", 0.005, 0.1934, 0.1998], ["O", "18b", 0.1665, 0.0015, 0.5773]], "relaxed_in": "r²SCAN", "starting_structure": "a calculated one from the Materials Project"}, "ground_state": {"method": "r²SCAN", "program": "dft", "energy_above_hull_meV_per_atom": 93, "magnetic_order": "none"}, "notes_on_the_results": {"notes": ["Every transition is moved up by 0.86 eV, which makes the least direct gap 2.38 eV, as in HSE06. The band gap in HSE06 is 2.36 eV, and without phonons nothing is absorbed between the two.", "The transition across r²SCAN's least direct gap, at Γ, is forbidden or nearly so: its Kane energy 2|p|²/m is under 0.01 eV. No transition at that point up to 3.0 eV higher has a mean Kane energy of 1 eV. But absorption is strong just above that gap, so the transition across the least direct gap doesn't describe the edge.", "Some polarisation reaches 1 per μm at 2.40 eV, and at 2.56 eV all of them do, a spread of 0.17 eV. By axis, it is first reached at 2.56 eV across c and 2.40 eV along c.", "Up to 9 eV, the mean ε₂, smoothed by 0.1 eV, has peaks of 1.5 at 2.6 eV, 3.8 at 4.7 eV, 3.4 at 6.1 eV and 2.5 at 7.2 eV.", "The mean index rises by 0.0612 from 656 to 486 nm, for an Abbe number of 17.4, which doesn't count, since the crystal absorbs at or near those wavelengths.", "Sunlight (AM1.5G) offers 8.0 mA/cm² above the band gap of 2.36 eV, of which a film 500 nm thick on a mirror, with no reflection at its front, absorbs 6.2. With only the radiative loss of a perfect absorber with that gap, a film's efficiency would be 11.7%."]}, "run_times": {"this_property": ["HSE06 single point with band energies (36 atoms, 3×3×3 k-mesh, bands at 5 k-points): 87 s on 16 vCPUs (Intel Xeon).", "r²SCAN single point with independent-particle optics (36 atoms, 50 k-points, 235 bands, k·p interpolation between the k-points): 2.9 min on 4 vCPUs (Intel Xeon).", "r²SCAN single point with independent-particle optics (36 atoms, 50 k-points, 1 k-point for the optics, 60 empty bands): 84 s on 4 vCPUs (Intel Xeon).", "Together these used 40 vCPU-minutes."]}}